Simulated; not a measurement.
{"material": "HfO2, as a (001) film at +2% biaxial strain", "wanted": "its permittivity, stiffness and piezoelectric constants", "series": ["Fluorite oxides, in a cell of 32 formula units, as a (001) film at +2% strain: the host changes", "HfO2, in a cell of 32 formula units, as a (001) film: the strain changes", "HfO2, in a cell of 32 formula units, as a film at +2% strain: the film's plane changes"], "method": "Plane-wave PAW DFT in our DFT code, at 0 K, in a neutral periodic cell of 32 formula units, Hf32O64, with a smooth cutoff centred at 570 eV (510 in HSE06). Structures were searched with the learned potential PET-MAD, and relaxed on the forces of r²SCAN+rVV10. The film is a bulk cell with no surfaces, whose plane is held at this strain from the same composition's stress-free polar phase (positive is tensile). It can stretch and shear out of that plane. The other phases are clamped to that plane, each in the lowest of the orientations that fit it best. One that wasn't found may last in an orientation that fits less well. Values in r²SCAN, PBEsol and LDA are each relaxed again in that functional, on its own lattice. Gaps are between the last filled and the first empty level on four k-points that include Γ, after a search for lower electronic states, and HSE06's are on the r²SCAN+rVV10 structures. Optical permittivities and Born charges are by perturbation theory, on k-points that our DFT code refines. The ions' harmonic response, the stiffness and the Berry phases are by finite differences on the k-point (¼, ¼, ¼).", "definitions": "Permittivities are relative and at fixed strain, stiffnesses are at fixed field, and piezoelectric constants are the proper ones. All are those of one domain, with no part from moving walls, hopping defects or a change of phase. Axes 1, 2 and 3 are x, y and z, which lie along or near each cell's a, b and c. In the polar phase a is the long axis, and c points along the polarisation as counted from the fluorite structure. The tetragonal phase has a cell like the fluorite's, and its fourfold axis is that of its largest shift, which is usually a. d33f is along the normal of the film, with the plane across it clamped. A mean is a third of the trace. Stiffnesses are the slopes of the stress in the strained state, and C13 is that of σ3. The effective polar frequency is that at which one vibration with all the Born charges' strength would give the ions' part of the permittivity. The shifts are means along axis 3, for a field or a strain along it, and linearity is tested only there. Coordinations are Hoppe's effective ones.", "known_errors": ["Mean errors of r²SCAN+rVV10 against measurements at room temperature, with marks that were set beforehand: monoclinic and polar fluorites' static permittivity, 17% on 4 values (mark 25%); bulk yttria-stabilised zirconia's static permittivity, 21% on 4 values (mark 20%) and 44% on 1 change with doping, which misses; doped tetragonal and cubic films' static permittivity, 41% on 6 values (mark 25%), which misses; yttria-stabilised zirconia's optical permittivity, 9% on 1 value (mark 10%).", "For HfO2 and its alloys alone, the sizes were off by these amounts: static permittivity −31 to +145% (8 values).", "For ZrO2 and its alloys alone, the sizes were off by these amounts: static permittivity −11 to +27% (6 values); optical permittivity +9% (1 value).", "Laboratories differ by up to about half on these permittivities. Stiffnesses, piezoelectric constants, strained films and uncompensated vacancies weren't checked against measurements.", "Against denser k-meshes, in one or two doped cells, the semilocal permittivities, stiffnesses and e33 moved by 0.2% at most, and the shears' e by under 2%, but the one k-point splits tetragonal HfO2's two equal principal values by up to 6%.", "In 16 polar cells VASP, along our DFT code's patterns of shifts, differed on average by 2.9% in the ions' part of ε33, 3.7% in e33 and 0.6% in C33.", "In 3 doped hafnias, the standard deviation between two or three quasi-random arrangements was 0 to 2% in the monoclinic phase's mean static permittivity, 1 to 5% in the polar one's, 18 to 39% in the tetragonal one's and 7 to 43% in e33.", "In 5 doped zirconias, the standard deviation between two or three quasi-random arrangements was 0 to 1% in the monoclinic phase's mean static permittivity, 1 to 10% in the polar one's, 2 to 7% in the tetragonal one's and 3 to 32% in e33."], "phases": {"polar orthorhombic (Pca2₁)": {"mean_static_permittivity": {"r²SCAN+rVV10": 23.2, "r²SCAN": 24.3, "PBEsol": 24.8, "LDA": 23.2}, "static_permittivity_normal_to_the_film": {"r²SCAN+rVV10": 23.1, "r²SCAN": 24.3, "PBEsol": 24.2, "LDA": 22.4}, "static_permittivity_11_22_33": {"r²SCAN+rVV10": [20.0, 26.5, 23.1], "r²SCAN": [20.3, 28.1, 24.3], "PBEsol": [21.4, 28.8, 24.2], "LDA": [20.5, 26.6, 22.4]}, "mean_optical_permittivity": {"r²SCAN+rVV10": 4.72, "r²SCAN": 4.69, "PBEsol": 5.13, "LDA": 5.16}, "e33_C_per_m2": {"r²SCAN+rVV10": -2.03, "r²SCAN": -2.03, "PBEsol": -1.98, "LDA": -2.03}, "e31_C_per_m2": {"r²SCAN+rVV10": -2.84, "r²SCAN": -3.4, "PBEsol": -2.78, "LDA": -2.21}, "e32_C_per_m2": {"r²SCAN+rVV10": -1.75, "r²SCAN": -1.88, "PBEsol": -1.72, "LDA": -1.58}, "e15_C_per_m2": {"r²SCAN+rVV10": -0.55, "r²SCAN": -0.67, "PBEsol": -0.56, "LDA": -0.43}, "e24_C_per_m2": {"r²SCAN+rVV10": 0.45, "r²SCAN": 0.4, "PBEsol": 0.5, "LDA": 0.55}, "d33f_pm_per_V": {"r²SCAN+rVV10": -5.47, "r²SCAN": -5.44, "PBEsol": -5.57, "LDA": -5.54}, "C11_C22_C33_GPa": {"r²SCAN+rVV10": [285, 392, 372], "r²SCAN": [234, 385, 372], "PBEsol": [275, 374, 355], "LDA": [337, 396, 366]}, "C23_C13_C12_GPa": {"r²SCAN+rVV10": [113, 76, 88], "r²SCAN": [110, 60, 68], "PBEsol": [111, 78, 88], "LDA": [120, 100, 114]}, "C44_C55_C66_GPa": {"r²SCAN+rVV10": [94, 81, 119], "r²SCAN": [91, 69, 111], "PBEsol": [87, 75, 112], "LDA": [93, 88, 125]}, "gap_eV": {"r²SCAN+rVV10": 4.97, "r²SCAN": 5.01, "PBEsol": 4.39, "LDA": 4.36, "HSE06": 6.14}, "lattice_constants_A": {"r²SCAN+rVV10": [5.336, 5.119, 4.987], "r²SCAN": [5.352, 5.13, 5.005], "PBEsol": [5.333, 5.118, 4.983], "LDA": [5.286, 5.077, 4.934]}, "what_explains_them_in_r²SCAN+rVV10": {"volume_per_cation_site_A3": 34.05, "density_g_per_cm3": 10.265, "by_element": {"Hf": {"coordination": 6.7, "bond_A": 2.145, "bader_charge_e": 2.74, "mean_born_charge_e": 5.2, "shift_against_O_pm_per_MV_per_cm": 0.76, "shift_against_O_pm_per_percent_of_strain": -1.34}, "O": {"coordination": 3.4, "bond_A": 2.144, "bader_charge_e": -1.37, "mean_born_charge_e": -2.6}}, "mean_stress_in_the_plane_GPa": 8.9, "anions'_mean_polar_shift_A": 0.266, "effective_polar_frequency_per_cm": 288, "ions'_part_of_the_permittivity_33": {"linear": 18.5, "between fields of ±1 MV/cm": 18.5}, "with_the_ions_clamped": {"e33_C_per_m2": 0.58, "C33_GPa": 436}, "ions'_part_of_e33_C_per_m2": {"linear": -2.61, "between strains of ±0.5%": -2.61}}}, "tetragonal (P4₂/nmc)": {"not_found": "It distorted past our own limits for counting it as that phase. It ended 0.36 Å rms from the pure tetragonal phase, with 0 atoms over 0.7 Å from its sites, and 47% of the way to the polar phase."}, "monoclinic (P2₁/c)": {"orientation": "It has its long axis (when stress-free) in the film's plane and its twofold axis in the film's plane.", "mean_static_permittivity": {"r²SCAN+rVV10": 17.2, "r²SCAN": 17.6, "PBEsol": 18.2, "LDA": 17.3}, "static_permittivity_normal_to_the_film": {"r²SCAN+rVV10": 19.7, "r²SCAN": 20.2, "PBEsol": 20.9, "LDA": 20.0}, "static_permittivity's_principal_values": {"r²SCAN+rVV10": [14.4, 17.5, 19.8], "r²SCAN": [14.8, 17.9, 20.2], "PBEsol": [15.2, 18.3, 21.0], "LDA": [14.5, 17.5, 20.1]}, "mean_optical_permittivity": {"r²SCAN+rVV10": 4.56, "r²SCAN": 4.54, "PBEsol": 4.93, "LDA": 4.96}, "gap_eV": {"r²SCAN+rVV10": 4.58, "r²SCAN": 4.62, "PBEsol": 3.98, "LDA": 3.93, "HSE06": 5.7}, "lattice_constants_A": {"r²SCAN+rVV10": [5.336, 5.119, 5.115], "r²SCAN": [5.352, 5.13, 5.128], "PBEsol": [5.333, 5.118, 5.115], "LDA": [5.286, 5.077, 5.072]}, "what_explains_them_in_r²SCAN+rVV10": {"angles_deg": [90.0, 99.7, 90.0], "volume_per_cation_site_A3": 34.43, "density_g_per_cm3": 10.152, "by_element": {"Hf": {"coordination": 6.7, "bond_A": 2.124, "bader_charge_e": 2.72, "mean_born_charge_e": 5.14, "shift_against_O_pm_per_MV_per_cm": 0.57}, "O": {"coordination": 3.4, "bond_A": 2.126, "bader_charge_e": -1.36, "mean_born_charge_e": -2.57}}, "mean_stress_in_the_plane_GPa": -0.2, "effective_polar_frequency_per_cm": 346, "ions'_part_of_the_permittivity_33": {"linear": 15.1, "between fields of ±1 MV/cm": 15.1}}}}, "changes": {"from": "HfO2, as a (001) film at 0% biaxial strain", "the polar phase's static permittivity normal to the film": {"r²SCAN+rVV10": 1.8, "r²SCAN": 2.3, "PBEsol": 2.0, "LDA": 1.5, "methods_agree_on_the_sign": "yes"}, "the polar phase's e33, in C/m²": {"r²SCAN+rVV10": -0.63, "r²SCAN": -0.75, "PBEsol": -0.64, "LDA": -0.56, "methods_agree_on_the_sign": "yes"}, "the polar phase's d33 with its plane clamped, in pm/V": {"r²SCAN+rVV10": -2.05, "r²SCAN": -2.33, "PBEsol": -2.15, "LDA": -1.9, "methods_agree_on_the_sign": "yes"}}, "r²SCAN+rVV10_structure_of_the_polar_phase": {"cell_A": [[10.671, 0.0, 0.0], [0.0, 10.238, 0.0], [-0.002, -0.002, 9.974]], "fractional_positions": {"Hf": "0.9841 0.9923 0.0001; 0.9841 0.9923 0.5001; 0.0159 0.7577 0.7501; 0.0159 0.7577 0.2501; 0.9841 0.4923 0.0001; 0.9841 0.4923 0.5001; 0.0159 0.2577 0.7501; 0.0159 0.2577 0.2501; 0.7660 0.9923 0.7501; 0.7660 0.9923 0.2501; 0.7340 0.7577 0.0001; 0.7340 0.7577 0.5001; 0.7660 0.4923 0.7501; 0.7660 0.4923 0.2501; 0.7340 0.2577 0.0001; 0.7340 0.2577 0.5001; 0.4841 0.9923 0.0001; 0.4841 0.9923 0.5001; 0.5159 0.7577 0.7501; 0.5159 0.7577 0.2501; 0.4841 0.4923 0.0001; 0.4841 0.4923 0.5001; 0.5159 0.2577 0.7501; 0.5159 0.2577 0.2501; 0.2660 0.9923 0.7501; 0.2660 0.9923 0.2501; 0.2340 0.7577 0.0001; 0.2340 0.7577 0.5001; 0.2660 0.4923 0.7501; 0.2660 0.4923 0.2501; 0.2340 0.2577 0.0001; 0.2340 0.2577 0.5001", "O": "0.8627 0.8579 0.8757; 0.8872 0.8579 0.6257; 0.8627 0.8579 0.3757; 0.8872 0.8579 0.1257; 0.9330 0.5913 0.8211; 0.8171 0.5913 0.5711; 0.9330 0.5913 0.3211; 0.8171 0.5913 0.0711; 0.8627 0.3579 0.8757; 0.8872 0.3579 0.6257; 0.8627 0.3579 0.3757; 0.8872 0.3579 0.1257; 0.9330 0.0913 0.8211; 0.8171 0.0913 0.5711; 0.9330 0.0913 0.3211; 0.8171 0.0914 0.0711; 0.6128 0.8921 0.8757; 0.6372 0.8921 0.6257; 0.6128 0.8921 0.3757; 0.6372 0.8921 0.1257; 0.6829 0.6587 0.8210; 0.5670 0.6587 0.5711; 0.6829 0.6587 0.3210; 0.5670 0.6587 0.0711; 0.6128 0.3921 0.8757; 0.6372 0.3921 0.6257; 0.6128 0.3921 0.3757; 0.6372 0.3921 0.1257; 0.6829 0.1587 0.8210; 0.5670 0.1587 0.5711; 0.6829 0.1587 0.3210; 0.5670 0.1587 0.0711; 0.3627 0.8579 0.8757; 0.3872 0.8579 0.6257; 0.3627 0.8579 0.3757; 0.3872 0.8579 0.1257; 0.4330 0.5913 0.8211; 0.3171 0.5914 0.5711; 0.4330 0.5913 0.3211; 0.3171 0.5913 0.0711; 0.3627 0.3579 0.8757; 0.3872 0.3579 0.6257; 0.3627 0.3579 0.3757; 0.3872 0.3579 0.1257; 0.4330 0.0913 0.8211; 0.3171 0.0913 0.5711; 0.4330 0.0913 0.3211; 0.3171 0.0913 0.0711; 0.1128 0.8921 0.8757; 0.1372 0.8921 0.6257; 0.1128 0.8921 0.3757; 0.1372 0.8921 0.1257; 0.1829 0.6587 0.8210; 0.0670 0.6587 0.5711; 0.1829 0.6587 0.3210; 0.0670 0.6587 0.0711; 0.1128 0.3921 0.8757; 0.1372 0.3921 0.6257; 0.1128 0.3921 0.3757; 0.1372 0.3921 0.1257; 0.1829 0.1587 0.8210; 0.0670 0.1587 0.5711; 0.1829 0.1587 0.3210; 0.0670 0.1587 0.0711"}}, "run_times": ["one phase's search with PET-MAD, and its r²SCAN+rVV10 relaxations in our DFT code, 3 runs (96 atoms): 83 to 106 s each on 4 vCPUs (AMD EPYC).", "one phase's r²SCAN+rVV10 relaxations in our DFT code as a clamped film, with starts and steps from PET-MAD, 3 runs (96 atoms): 88 to 283 s each on 4 vCPUs (AMD EPYC).", "r²SCAN+rVV10 relaxations and responses to fields and strains, for 2 phases, in our DFT code (96 atoms): 3,699 s on 8 vCPUs (AMD EPYC).", "the phases relaxed again in r²SCAN, in our DFT code, with steps from PET-MAD (96 atoms): 199 s on 4 vCPUs (AMD EPYC).", "r²SCAN relaxations and responses to fields and strains, for 2 phases, in our DFT code (96 atoms): 2,671 s on 8 vCPUs (AMD EPYC).", "the phases relaxed again in PBEsol, in our DFT code, with steps from PET-MAD (96 atoms): 131 s on 4 vCPUs (AMD EPYC).", "PBEsol relaxations and responses to fields and strains, for 2 phases, in our DFT code (96 atoms): 1,690 s on 8 vCPUs (AMD EPYC).", "the phases relaxed again in LDA, in our DFT code, with steps from PET-MAD (96 atoms): 190 s on 4 vCPUs (AMD EPYC).", "LDA relaxations and responses to fields and strains, for 2 phases, in our DFT code (96 atoms): 2,516 s on 8 vCPUs (AMD EPYC).", "HSE06 single points in our DFT code, with a search for lower electronic states (96 atoms): 31 s on one H200."]}